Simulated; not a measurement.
{"formula": "WFe4Al5", "space_group": "P4/mmm", "property": "magnetic moments under pressure", "method": {"name": "r²SCAN, from cells of slightly less and more volume with the shape and atoms relaxed, at 0 K", "program": "dft", "known_error": "In our tests of r²SCAN on three strongly magnetic metals, the net moment's fall with pressure was within 12% of the measured one in two of them, but three times too small in YFe₂, and in 29 crystals whose d ln m/d ln V was 1 or more, another meta-GGA found no magnetic order in half, and typically differed by a factor of two in the rest."}, "notes": ["The values leave out spin–orbit coupling.", "The remaining notes are on the crystal's structure and ground state.", "r²SCAN puts the magnetic metals Cr, Fe and Co too low in energy beside many of their compounds, so one that has been made can seem unstable, most of all where that element is among its competing phases.", "r²SCAN can give a metal moments that are too large, or that the real one lacks, and can choose the wrong order."], "caution": "The crystal's structure or ground state is in some doubt; see the notes after the results.", "structure": {"cell": {"a": 2.651, "c": 18.884}, "sites": [["W", "1a", 0, 0, 0], ["Fe", "2g", 0, 0, 0.2083], ["Fe", "2g", 0, 0, 0.4026], ["Al", "1d", 0.5, 0.5, 0.5], ["Al", "2h", 0.5, 0.5, 0.1121], ["Al", "2h", 0.5, 0.5, 0.3051]], "relaxed_in": "r²SCAN", "starting_structure": "a calculated one from the Alexandria database"}, "values": {"log_moment_slope_with_log_volume": 1.0, "hydrostatic_bulk_modulus_GPa": 150}, "ground_state": {"method": "r²SCAN", "program": "dft", "energy_above_hull_meV_per_atom": 49, "magnetic_order": "antiferromagnetic"}, "notes_on_the_results": {"notes": ["With 2% less and more volume (steps of 0.02 in ln V), and the shape and atoms relaxed, in the same magnetic order, the pressure changes by +3.12 and −2.87 GPa, which is a bulk modulus of 150 GPa. Each 1% of volume changes a by 0.28% and c by 0.43%.", "The integral of the spin density's size, which is 1.08 μB per atom, changes by −2.03% when squeezed and by +1.98% when stretched, so d ln m/d ln V is 1.00.", "The remaining notes are on the crystal's structure and ground state.", "The crystal's relaxation moved far from the starting structure.", "Against the structure on which the magnetic orders were first compared, the lowest one's relaxation strains the crystal by up to 7.4% and shifts atoms by up to 0.09 Å."]}, "run_times": {"this_property": ["r²SCAN relaxation in a fixed cell, 7 runs (10 atoms, 676 k-points, spin-polarised): from 30 s (2 steps) to 81 s (3 steps) on 16 vCPUs (Intel Xeon), summing to 5.6 min."]}}